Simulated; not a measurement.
{"formula": "Ba2Ca2BiAsO", "space_group": "I4mm", "property": "relaxed structure and formation energy", "method": {"name": "r²SCAN+rVV10", "program": "dft", "known_error": "On compounds with a large volume per atom in our tests, it missed measured formation enthalpies by 0.06 eV per atom and volumes by 1.7% on average. Its competing phases and elements may have used one too. Put on one zero, their energies agreed within 0.13 meV per atom in nine of ten, but about one magnetic run in fifty ended in another state."}, "notes": ["A learned potential took the relaxation's first steps, and DFT finished it. No distortion of lower symmetry was looked for, except any that an order of spins or orbitals brings, so the crystal may be unstable against one.", "The values with spin–orbit coupling rest on a further run, with no atom moved. All the others leave it out.", "The hull is built from a list of measured and predicted phases of these elements, in the same method. Most of those were relaxed by a learned potential and then loosely by DFT, which in a few left the potential's cell as it was.", "Without spin–orbit coupling, which lowers free atoms of Tl, Pb, Bi and Po, the cohesive energy is too high.", "A label such as Ba1 counts that element's sites, in the structure's order.", "Our list of phases has no other structure of this formula, so none was compared.", "Its two gaps alone don't show whether spin–orbit coupling has inverted the bands.", "Without spin–orbit coupling, the gap in r²SCAN+rVV10 of a compound of Pb, Bi or Po can be far wider than the real one, as it is in PbTe and Bi₂Te₃.", "With spin–orbit coupling a gap in r²SCAN+rVV10 is usually too narrow, unless the bands are inverted, so it needn't be nearer the real one than the gap without."], "caution": "Some of these results are doubtful; see the notes after them.", "values": {"formation_energy_eV_per_atom": -1.89, "energy_above_hull_meV_per_atom": 13, "cohesive_energy_eV_per_atom": 4.37, "band_gap_eV": 0.64, "gap_is_direct": true, "least_direct_gap_eV": 0.64, "density_g_per_cm3": 5.39, "volume_Å3_per_atom": 28.83, "magnetic_order": "none", "formation_energy_with_spin_orbit_eV_per_atom": -1.883, "band_gap_with_spin_orbit_eV": 0.2, "least_direct_gap_with_spin_orbit_eV": 0.2, "dimensions_of_bonding": 3, "is_polar": true, "nearest_neighbours_Å": {"Ca–O": 2.4, "Ba–O": 2.7, "Ca–As": 3.17, "Ca–Bi": 3.34}, "neighbours": {"Ba1": "1 O at 2.70 Å, 4 As at 3.47 Å, 4 Ca at 3.66 Å and 1 Bi at 3.66 Å", "Ba2": "1 O at 3.19 Å, 4 Bi at 3.49 Å and 1 As at 3.54 Å", "Ca": "2 O at 2.40 Å (177° apart), 2 As at 3.17 Å and 2 Bi at 3.34 Å [CaO₂As₂, with angles of 89, 98 and 177°]", "Bi": "4 Ca at 3.34 Å and 5 Ba (4 at 3.49 and 1 at 3.66 Å)", "As": "4 Ca at 3.17 Å and 5 Ba (4 at 3.47 and 1 at 3.54 Å)", "O": "4 Ca at 2.40 Å and 2 Ba at 2.70 and 3.19 Å [OCa₄Ba₂ octahedron, uneven bonds]"}, "shortest_distances_of_other_pairs_Å": {"Ca–Ca": 3.4}, "lowest_mixture_of_other_formulas": [{"formula": "Ba2Ca2As2O", "space_group": "I4/mmm", "share_of_atoms": 0.5, "formation_energy_eV_per_atom": -1.998, "structure_is_from": "Alexandria"}, {"formula": "Ba2Ca2Bi2O", "space_group": "I4/mmm", "share_of_atoms": 0.5, "formation_energy_eV_per_atom": -1.807, "structure_is_from": "OQMD"}], "energy_above_that_mixture_meV_per_atom": 13}, "structure": {"cell": {"a": 4.805, "c": 17.483}, "sites": [["Ba", "2a", 0, 0, 0], ["Ba", "2a", 0, 0, 0.3368], ["Ca", "4b", 0, 0.5, 0.1577], ["Bi", "2a", 0, 0, 0.7905], ["As", "2a", 0, 0, 0.5391], ["O", "2a", 0, 0, 0.1545]], "relaxed_in": "r²SCAN+rVV10", "before_relaxation": {"source": "a calculated one from the Open Quantum Materials Database", "space_group": "I4mm", "cell": {"a": 4.833, "c": 17.657}, "sites": [["Ba", "2a", 0, 0, 0], ["Ba", "2a", 0, 0, 0.3359], ["Ca", "4b", 0, 0.5, 0.1581], ["Bi", "2a", 0, 0, 0.7911], ["As", "2a", 0, 0, 0.5401], ["O", "2a", 0, 0, 0.1558]]}}, "notes_on_the_results": {"notes": ["With a gap as narrow as this crystal's, r²SCAN+rVV10 can put the wrong valley lowest, as it does in Ge.", "Through its 4 As and 1 O, Ba1 shares faces with 4 Ca, edges with 4 Ba, and corners with 9 Ba (Ba–As/O–Ba 79 to 180°) and 8 Ca. Through its 1 As and 1 O, Ba2 shares corners with 5 Ba (Ba–As/O–Ba 79 to 180°) and 8 Ca. Through its 2 As and 2 O, Ca shares faces with 2 Ba, edges with 4 Ca, and corners with 8 Ba and 4 Ca (Ca–As/O–Ca 98 to 177°). That count leaves out Bi.", "The formation energy is relative to bcc Ba, fcc Ca, rhombohedral Bi, grey As and O₂ molecules.", "No moments survive from a start with parallel spins.", "The band gap is direct, at the zone-boundary point k = (0, 0, 1). Here k is in the reciprocal axes of the conventional cell."]}, "run_times": {"relaxation_and_ground_state": ["The learned potential PET-MAD, first guess at the structure, which DFT may not use (7 atoms): 12 s on 4 vCPUs (AMD EPYC).", "r²SCAN+rVV10 single point, 3 runs (7 atoms): from 8 s (75 k-points) to 18 s (75 k-points, spin-polarised) on 4 vCPUs (AMD EPYC), summing to 41 s.", "r²SCAN+rVV10 relaxation (7 atoms, 100 k-points, 5 steps): 17 s on 4 vCPUs (AMD EPYC).", "r²SCAN+rVV10 single point with band energies, 6 runs (7 atoms, 147 k-points): from 10 s (bands at 6 k-points) to 21 s (bands at 66 k-points) on 4 vCPUs (AMD EPYC), summing to 76 s.", "r²SCAN+rVV10+SOC single point with band energies, 2 runs (7 atoms, 75 k-points): 10 s (bands at 6 k-points) and 12 s (with a search for the band edges over many further k-points) on 16 vCPUs (AMD EPYC).", "Together these used 16 vCPU-minutes."]}}